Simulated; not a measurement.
{"formula": "Ta6Mo5Si", "space_group": "Immm", "property": "optical response and colour of a metal", "method": {"name": "r²SCAN", "program": "dft", "known_error": "In our tests on 21 metals, its reflectance near 633 nm missed the measured one by 4 percentage points in the median, but by 19 to 28 in copper, TiN and AuAl₂, and in an earlier test by 38 in VN."}, "notes": ["The spectrum is that of independent particles, without local fields or spin–orbit coupling. The free electrons' damping isn't calculated, but taken as 0.1 eV. The transitions between bands are smeared by 0.1 eV, and their lifetimes, which would smooth peaks and dips, are left out.", "A reflectance is a flat surface's at normal incidence, and the colour is that of its mirror reflection in daylight. They and ε are means over polarisations. The film is free-standing and has that mean ε, and the sunlight is AM1.5G. The sphere is far smaller than the wavelength, and a value for a range is a mean over photon energy. The dip is the lowest clear local minimum from 390 to 750 nm, and its place is only rough.", "The lowest plasmon is taken as the first energy at which ε₁ rises through zero with an ε₂ under 2, or under 5 if that zero is sharp. The strongest peak of energy loss can lie far higher. Over 8 eV ε₁ often grazes zero, so the plasmon can be many eV wide, and another zero could have counted. Its energy hasn't been tested against measurement."], "structure": {"cell": {"a": 4.522, "b": 6.433, "c": 13.606}, "sites": [["Ta", "4g", 0, 0.2432, 0], ["Ta", "8l", 0, 0.2515, 0.3324], ["Mo", "2b", 0, 0.5, 0.5], ["Mo", "4i", 0, 0, 0.1684], ["Mo", "4j", 0.5, 0, 0.3401], ["Si", "2c", 0.5, 0.5, 0]], "relaxed_in": "r²SCAN", "starting_structure": "a calculated one from the Alexandria database"}, "values": {"unscreened_plasma_energy_of_free_electrons_eV": 4.07, "least_unscreened_plasma_energy_over_polarisations_eV": 3.73, "polarisation_of_plasmon_and_onset": "along b", "lowest_plasmon_eV": 15.87, "interband_onset_eV": null, "reflectance_percent": {"450 nm": 54, "550 nm": 56, "633 nm": 59, "650 nm": 60}, "permittivity_at_633_nm": {"ε1": 1.1, "ε2": 30}, "dip_in_reflectance": {"wavelength_nm": 400, "reflectance_percent": 53}, "interband_ε2": {"0.5 eV": 77, "0.75 eV": 56, "1 eV": 41, "1.25 eV": 38, "1.5 eV": 38, "2 eV": 29, "3 eV": 22, "5 eV": 17}, "colour_CIELAB": {"L*": 80, "a*": 1, "b*": 2, "C*": 2}, "sunlight_absorbed_by_an_opaque_piece_percent": 39, "daylight_through_a_10_nm_film_percent": 16, "width_of_hyperbolic_range_eV": 0.0, "absorption_of_a_small_sphere_in_water_um2_per_um3": {"400 to 700 nm": 9.8, "700 to 1350 nm": 3.5}, "mean_interband_ε2_from_800_to_2500_nm": 47}, "ground_state": {"method": "r²SCAN", "program": "dft", "energy_above_hull_meV_per_atom": 79, "magnetic_order": "none"}, "notes_on_the_results": {"notes": ["The free electrons' plasma energy is 4.07 eV (3.7 along a, 4.4 along b and 4.0 along c). The plasmon is given for light polarised along b, where the crystal conducts best. That polarisation's ε₁ first rises through zero at 0.97 eV, but with an ε₂ of 34 that is too damped to count as a plasmon. The lowest zero that is sharp, or has little loss, is the plasmon at 15.87 eV.", "For light polarised along b, the ε₂ of the transitions between bands is already over 1 at 0.3 eV, the lowest energy that is looked at, so no onset is given. A clear window, in which it stays under 1 just above the plasmon, is looked for only where the plasmon lies under 5 eV.", "At 633 nm, by axis, ε is 3.6 + 29i along a, −2.4 + 31i along b and 2.1 + 30i along c. Depending on the polarisation, it reflects 58% along a, 62% along b and 59% along c, a contrast of 4 points.", "The absorption of a small sphere of it in water has no strong, clear peak between 0.5 and 5 eV, but rises to 32 μm² per μm³ by 5 eV. The sphere's plasmon needs ε₁ near −3.5 and a small ε₂.", "From 1.75 eV to 2.14 eV, ε₁ is negative for one polarisation and positive for another, and that is the widest of several such stretches. But to count as hyperbolic it has to be larger in size than ε₂ in both, and no such range is 0.05 eV wide. Within that stretch it comes nearest at 1.90 eV, where ε is 2.6 + 30i along a, −2.8 + 33i along b and 2.1 + 31i along c."]}, "run_times": {"this_property": ["r²SCAN single point with independent-particle optics (12 atoms, 320 k-points, 160-point k-mesh for the optics, 192 bands, k·p interpolation between the k-points): 3.6 min on 4 vCPUs (Intel Xeon)."]}}